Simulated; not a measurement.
{"formula": "SrYb4Si5O17", "space_group": "P2_1/m", "property": "orbital make-up of the electronic states", "method": {"name": "r²SCAN, with Löwdin's projections of the states", "program": "our DFT code", "known_error": "In our tests on 61 crystals, our DFT code and VASP agreed within 0.05 eV on a centre and 1 point on a share nine times in ten, but another choice of orbitals often changes a share by 10 to 60% of itself, and typically moves a centre by 0.1 eV, or by 0.3 for an early metal's d and 0.7 for a metal's p."}, "notes": ["Our DFT code projects the states on free atoms' orbitals, made orthogonal by Löwdin's method, and our own script averages over energy, so counts and shares are approximate.", "A shell's centre is the mean energy of the middle 80% of its filled states, over all its element's atoms, and its marks are the means around their 10% and 90% points. Its count includes its share of the bonds, so a formally empty shell has one too.", "What a shell has below the lowest energy that is counted, as in the 2s bands of N, O and F, is left out, so its count can be short.", "Energies are from the valence-band top, and states are counted down to −12 eV. A shell may have gaps between its marks, so its centre is a mean and needn't be a level. Weight in a distant band can pull a mark far out, and the centre too.", "The shares of the highest filled and the lowest empty state are means over any states that are degenerate with them. Those within 0.3 eV can differ, since a flatter band nearby can outweigh that state.", "The rest of the states lies in shells that aren't named, such as most elements' outer s, or in no orbital, as between the atoms. Most metals' empty p shells aren't projected on, so their neighbours' counts and shares take in part of that weight.", "The empty d shell of Sr is projected on for the shares, and not for the counts.", "The d shells of Sr and Yb are wide enough to take in part of the neighbours' states, so their weight in the filled states can be too high.", "These states are calculated without spin–orbit coupling, which would split Yb 4f.", "The remaining notes are on the crystal's structure and ground state.", "r²SCAN binds trivalent Yb too weakly, by about 0.6 eV for each Yb atom beyond its usual error, and divalent YbCl₂ by 0.4, in our tests against measurement. It also puts Yb's filled 4f levels too high, which narrows the gap of a compound of divalent Yb or closes it.", "Beside the open 4f shell of trivalent Ce, Eu or Yb, the gap in r²SCAN usually opens at the 4f levels, and was 4 to 8 times too narrow in our tests on five oxides.", "With spin–orbit coupling a gap in r²SCAN is usually too narrow, so it needn't be nearer the real one than the gap without.", "r²SCAN can choose the wrong magnetic order, or give one to a crystal that really has none."], "caution": "The crystal's structure or ground state is in some doubt; see the notes after the results.", "values": {"filled_shells": {"Yb 5d": {"electrons_per_atom": 1.1, "centre_eV": -3.27, "lower_mark_eV": -5.3, "upper_mark_eV": -1.3}, "Yb 4f": {"electrons_per_atom": 13.0, "centre_eV": -1.29, "lower_mark_eV": -2.4, "upper_mark_eV": -0.3}, "Si 3p": {"electrons_per_atom": 0.9, "centre_eV": -4.43, "lower_mark_eV": -6.5, "upper_mark_eV": -2.4}, "O 2p": {"electrons_per_atom": 5.1, "centre_eV": -2.75, "lower_mark_eV": -5.6, "upper_mark_eV": -0.8}}, "shares_within_0.3_eV_of_the_valence_band_top_percent": {"Yb 4f": 79, "O 2p": 19, "the rest": 1}, "shares_within_0.3_eV_of_the_conduction_band_bottom_percent": {"Yb 4f": 93, "O 2p": 6, "the rest": 1}, "shares_of_the_highest_filled_state_percent": {"Yb 4f": 68, "O 2p": 30, "the rest": 1}, "shares_of_the_lowest_empty_state_percent": {"Yb 4f": 95, "O 2p": 4, "the rest": 1}}, "structure": {"cell": {"a": 5.475, "b": 19.483, "c": 6.79, "beta": 106.48}, "sites": [["Sr", "2e", 0.2476, 0.25, 0.2725], ["Yb", "4f", 0.3009, 0.0398, 0.615], ["Yb", "4f", 0.35, 0.6587, 0.0259], ["Si", "2e", 0.0686, 0.25, 0.7669], ["Si", "4f", 0.1981, 0.0619, 0.0956], ["Si", "4f", 0.2301, 0.6354, 0.5034], ["O", "2a", 0, 0, 0], ["O", "2e", 0.3602, 0.25, 0.9129], ["O", "2e", 0.8694, 0.25, 0.9045], ["O", "4f", 0.0238, 0.1832, 0.6141], ["O", "4f", 0.0461, 0.131, 0.1177], ["O", "4f", 0.1027, 0.5621, 0.5297], ["O", "4f", 0.3701, 0.0744, 0.937], ["O", "4f", 0.3779, 0.034, 0.3143], ["O", "4f", 0.3768, 0.6734, 0.7142], ["O", "4f", 0.4137, 0.6291, 0.3521]], "relaxed_in": "r²SCAN", "starting_structure": "a calculated one from the Materials Project"}, "ground_state": {"method": "r²SCAN", "program": "our DFT code", "energy_above_hull_meV_per_atom": 1, "magnetic_order": "antiferromagnetic", "kind_of_order_is_decided_in_this_method": false}, "notes_on_the_results": {"notes": ["The remaining notes are on the crystal's structure and ground state.", "The magnetic order is undecided, since the lowest states are too close to rank with confidence.", "The ground state's band edges weren't searched for again with spin–orbit coupling, so its gap with that may be too wide."]}, "run_times": {"this_property": ["Our DFT code, r²SCAN single point with density of states, 2 runs (54 atoms, 90 k-points, 297-point k-mesh for the density of states, spin-polarised): 32 to 53 min each on 16 vCPUs (AMD EPYC).", "Of these, the runs added for the analysis of the shells (methods run: r²SCAN) used 8.4 vCPU-hours.", "Of these, the runs added for the analysis of the band edges (methods run: r²SCAN) used 14 vCPU-hours.", "A calculation may also rest on runs that weren't added for it."]}}